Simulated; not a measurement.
{"formula": "GdBi2O4I", "space_group": "P4/mmm", "property": "phonon spectrum", "method": {"name": "harmonic phonons by finite displacements in r²SCAN", "program": "The DFT code for the forces and phonopy 4.13 for the interpolation, with our own scripts for the force constants and sums", "known_error": "In our tests of r²SCAN on magnetic insulators, mostly with a U, the highest optical frequency at Γ, without any longitudinal shift, was typically 1% from the measured one and at worst 35% (17 crystals), and the entropy, which lacks the spins' part, up to 22% too low (4)."}, "notes": ["The force constants are from frozen waves at 6 distinct wavevectors, on a superlattice that is at least 7 Å across.", "The LO–TO splitting is from Born charges and ε∞ found by perturbation theory with PBEsol, on the crystal as relaxed in PBEsol, so the longitudinal modes and the highest frequency are less sure than the rest.", "The sums over the modes are given whether or not the crystal survives to each temperature, and leave out anharmonicity, thermal expansion and the spins' part.", "An instability between the calculated wavevectors could be missed, as could a weak one to a uniform strain.", "The Debye temperature is that of a Debye spectrum with the same mean frequency, and can lie far from the usual one, which rests on the sound waves.", "The dispersion's lines are in the reciprocal axes of the conventional cell, and run from Γ up to the wave that doubles the primitive cell. A point with * is interpolated, which is least sure for the lowest branches, and can make a real mode imaginary. At ζ = 0 the longitudinal modes have their shift for that direction. On a superlattice under 10 Å across, a low mode with * can be off by half or more, as one was in our test of HfVGe. Here the interpolation may well make the lowest modes too soft.", "A negative frequency is an imaginary one.", "Wavevectors q are in the reciprocal axes of the conventional cell.", "The vibrations are calculated without spin–orbit coupling, which can shift them with such heavy atoms.", "The remaining notes are on the crystal's structure and ground state.", "The gap in r²SCAN is typically 20 to 30% too narrow, by our tests.", "With spin–orbit coupling a gap in r²SCAN is usually too narrow, so it needn't be nearer the real one than the gap without.", "r²SCAN can choose the wrong magnetic order, or give one to a crystal that really has none."], "caution": "Some of these results are doubtful; see the notes after them.", "structure": {"cell": {"a": 3.936, "c": 9.703}, "sites": [["Gd", "1a", 0, 0, 0], ["Bi", "2h", 0.5, 0.5, 0.256], ["O", "4i", 0, 0.5, 0.1448], ["I", "1b", 0, 0, 0.5]], "relaxed_in": "r²SCAN", "starting_structure": "a measured one from the Crystallography Open Database"}, "values": {"has_imaginary_modes": false, "highest_frequency_cm-1": 553, "optical_frequencies_at_gamma_cm-1": [55, 55, 57, 57, 67, 104, 104, 119, 190, 254, 254, 259, 259, 300, 395, 412, 435, 435, 440, 440, 524], "frequencies_at_zone_boundary_cm-1": {"Z": [22, 22, 40, 44, 44, 61, 61, 75, 104, 104, 124, 191, 256, 256, 257, 257, 301, 412, 435, 435, 440, 440, 510, 524], "X": [51, 59, 67, 68, 72, 85, 97, 99, 101, 141, 164, 168, 238, 354, 359, 360, 371, 384, 387, 392, 422, 470, 484, 486], "R": [51, 60, 68, 68, 78, 86, 89, 101, 105, 131, 168, 169, 238, 355, 361, 361, 367, 384, 387, 390, 426, 460, 486, 493], "M": [61, 93, 93, 96, 96, 110, 111, 122, 135, 135, 181, 181, 190, 231, 264, 265, 275, 275, 365, 365, 442, 524, 525, 553], "A": [62, 94, 94, 96, 96, 111, 114, 117, 134, 134, 181, 181, 190, 231, 264, 264, 275, 275, 365, 365, 445, 522, 532, 547]}, "dispersion_cm-1": {"(ζ, 0, 0)": {"ζ = 0": [0, 0, 0, 55, 57, 57, 66, 67, 103, 107, 119, 190, 254, 259, 259, 300, 389, 395, 412, 435, 440, 440, 488, 524], "ζ = 1/8": [20, 30, 45, 55, 60, 61, 71, 73, 103, 108, 126, 178, 266, 270, 271, 304, 393, 396, 411, 432, 436, 445, 503, 519], "ζ = 1/4*": [25, 47, 58, 64, 65, 78, 87, 96, 103, 113, 148, 170, 282, 296, 299, 328, 379, 385, 423, 425, 428, 447, 475, 506], "ζ = 3/8*": [50, 53, 63, 65, 66, 86, 93, 102, 104, 133, 163, 164, 253, 332, 335, 352, 374, 384, 405, 406, 427, 462, 477, 494], "ζ = 1/2": [51, 59, 67, 68, 72, 85, 97, 99, 101, 141, 164, 168, 238, 354, 359, 360, 371, 384, 387, 392, 422, 470, 484, 486]}, "(ζ, ζ, 0)": {"ζ = 0": [0, 0, 0, 55, 57, 57, 66, 67, 103, 107, 119, 190, 254, 259, 259, 300, 389, 395, 412, 435, 440, 440, 488, 524], "ζ = 1/8*": [-9, 37, 61, 61, 65, 70, 79, 84, 97, 118, 131, 177, 256, 260, 298, 318, 384, 406, 407, 419, 423, 452, 488, 517], "ζ = 1/4*": [47, 64, 66, 76, 80, 88, 98, 104, 120, 147, 150, 160, 250, 260, 291, 327, 358, 364, 404, 412, 421, 483, 484, 529], "ζ = 3/8*": [61, 85, 87, 90, 90, 92, 112, 123, 124, 145, 172, 173, 221, 263, 271, 282, 292, 300, 379, 385, 437, 511, 514, 546], "ζ = 1/2": [61, 93, 93, 96, 96, 110, 111, 122, 135, 135, 181, 181, 190, 231, 264, 265, 275, 275, 365, 365, 442, 524, 525, 553]}, "(0, 0, ζ)": {"ζ = 0": [0, 0, 0, 55, 55, 57, 57, 90, 103, 103, 119, 191, 254, 254, 259, 259, 300, 412, 435, 435, 440, 440, 501, 524], "ζ = 1/8*": [8, 8, 14, 53, 53, 59, 59, 88, 104, 104, 120, 191, 255, 255, 259, 259, 300, 412, 435, 435, 440, 440, 502, 525], "ζ = 1/4*": [15, 15, 26, 49, 49, 60, 60, 83, 104, 104, 122, 191, 255, 255, 258, 258, 300, 412, 435, 435, 440, 440, 505, 525], "ζ = 3/8*": [20, 20, 36, 46, 46, 61, 61, 78, 104, 104, 123, 191, 256, 256, 257, 257, 301, 412, 435, 435, 440, 440, 509, 525], "ζ = 1/2": [22, 22, 40, 44, 44, 61, 61, 75, 104, 104, 124, 191, 256, 256, 257, 257, 301, 412, 435, 435, 440, 440, 510, 524]}}, "density_of_states": {"bin_width_cm-1": 40, "percent_of_modes": [2, 16, 19, 7, 6, 1, 8, 6, 6, 7, 9, 4, 7, 2]}, "mean_frequency_cm-1": 240, "mean_frequency_by_element_cm-1": {"Gd": 127, "Bi": 110, "O": 376, "I": 71}, "debye_temperature_of_the_mean_frequency_K": 461, "widest_gap_cm-1": 0, "zero_point_energy_meV_per_atom": 44.7, "vibrational_free_energy_meV_per_atom": {"50 K": 44, "100 K": 40, "200 K": 23, "298 K": -4, "600 K": -125, "1000 K": -343}, "vibrational_entropy_J_per_K_mol_atoms": {"50 K": 4.2, "100 K": 10.9, "200 K": 21.7, "298 K": 29.9, "600 K": 46.0, "1000 K": 58.4}, "isochoric_heat_capacity_J_per_K_mol_atoms": {"50 K": 7.0, "100 K": 12.4, "200 K": 18.8, "298 K": 21.6, "600 K": 24.0, "1000 K": 24.6}, "isochoric_specific_heat_at_298_K_J_per_g_K": 0.226, "mean_on_site_force_constant_N_per_m": {"Gd": 178, "Bi": 195, "O": 142, "I": 41}, "rms_displacement_along_one_axis_at_298_K_Å": null, "rms_displacement_along_one_axis_at_0_K_Å": null, "rms_displacement_by_axis_at_298_K_Å": null}, "ground_state": {"method": "r²SCAN", "program": "dft", "energy_above_hull_meV_per_atom": 0, "magnetic_order": "antiferromagnetic"}, "notes_on_the_results": {"notes": ["No mode is imaginary at the wavevectors that were calculated. Between them the interpolation dips to 13i cm⁻¹ in a few modes, which is probably its own error. Calculated directly at q = (1/8, 0, 0), where it gave 12i, the lowest mode is 20 cm⁻¹.", "The optical frequencies at Γ are without the shift of the longitudinal modes, which takes none above the highest.", "The zone's boundary is listed only where a wave doubles the cell. The softest mode there has 68% of its kinetic energy on Bi and 24% on Gd, and moves the atoms mostly perpendicular to c.", "The spectrum has no gap wider than 6 cm⁻¹.", "The displacements are unsettled and may be far off, and the sums at 50 to 200 K are less sure than the rest, since they rest on the longest waves, which the interpolation makes too soft.", "The forces are those of its calculated antiferromagnetic order at 0 K."]}, "run_times": {"this_property": ["r²SCAN single point, 2 runs (16 atoms, spin-polarised): 28 s (72 k-points) and 37 s (96 k-points) on 4 vCPUs (AMD EPYC).", "r²SCAN single point, 29 runs (spin-polarised): from 18 s (16 atoms, 72 k-points) to 5.8 min (128 atoms, 12 k-points) on 16 vCPUs (AMD EPYC), summing to 33 min.", "PBEsol single point (16 atoms, 36 k-points, spin-polarised): 11 s on 4 vCPUs (AMD EPYC).", "PBEsol relaxation (16 atoms, 36 k-points, spin-polarised, 7 steps): 19 s on 4 vCPUs (AMD EPYC).", "PBEsol relaxation (16 atoms, 128 k-points, spin-polarised, 2 steps): 9 s on 16 vCPUs (AMD EPYC).", "PBEsol single point with band energies, 2 runs (16 atoms, 128 k-points, spin-polarised): 10 s (bands at 26 k-points) and 14 s (bands at 43 k-points) on 16 vCPUs (AMD EPYC).", "PBEsol DFPT permittivity and Born charges with their ground state (16 atoms, 75 k-points, further k-points of its own for the field's response, spin-polarised): 56 s on 16 vCPUs (AMD EPYC).", "phonopy, phonon spectrum and thermal properties from given force constants (8 atoms): 2 s on 4 vCPUs (Intel Xeon).", "phonopy, phonon density of states from given force constants (8 atoms): 1 s on 4 vCPUs (Intel Xeon).", "phonopy, phonon dispersion from given force constants (8 atoms): 1 s on 4 vCPUs (Intel Xeon).", "Together these used 9.4 vCPU-hours."]}}